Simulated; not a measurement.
{"formula": "Ba8Pt4Au", "space_group": "Cm", "property": "relaxed structure and formation energy", "method": {"name": "r²SCAN", "program": "our DFT code", "known_error": "On alloys and other crystals with few anions or none in our tests, it missed measured formation enthalpies by 0.05 eV per atom and volumes by 1.5% on average. Its competing phases and elements may have used any of our builds. Put on one zero, their energies agreed within 0.13 meV per atom in nine of ten, but about one magnetic run in fifty ended in another state."}, "notes": ["The values with spin–orbit coupling rest on a further run, with no atom moved. All the others leave it out. In our tests on six compounds, our DFT code and VASP differed by 0.01 eV per atom on average in the coupling's effect on the formation energy.", "The hull is built from a list of measured and predicted phases of these elements, in the same method. Most of those were relaxed by a learned potential and then loosely by DFT, which in a few left the potential's cell as it was.", "In our tests the cohesive energies of 22 transition metals missed by 0.4 eV per atom on average, and a compound carries its elements' errors in proportion.", "The states at the Fermi level are averaged over about 0.1 eV.", "A label such as Ba1 counts that element's sites, in the structure's order.", "The formation energy is relative to bcc Ba, fcc Pt and fcc Au.", "Our list of phases has no other structure of this formula, so none was compared."], "values": {"formation_energy_eV_per_atom": -0.686, "energy_above_hull_meV_per_atom": 73, "cohesive_energy_eV_per_atom": 3.95, "band_gap_eV": 0.0, "states_at_fermi_level_per_eV_per_atom": 0.48, "unenhanced_sommerfeld_coefficient_mJ_per_K2_per_mol_of_atoms": 1.13, "density_g_per_cm3": 5.87, "volume_Å3_per_atom": 45.2, "magnetic_order": "none", "formation_energy_with_spin_orbit_eV_per_atom": -0.635, "band_gap_with_spin_orbit_eV": 0.0, "states_at_fermi_level_with_spin_orbit_per_eV_per_atom": 0.48, "dimensions_of_bonding": 3, "is_polar": true, "nearest_neighbours_Å": {"Ba–Pt": 3.1, "Ba–Au": 3.31}, "neighbours": {"Ba1": "3 Pt (2 at 3.16 and 1 at 3.18 Å) and 1 Au at 3.31 Å", "Ba2, Ba3, Ba4, Ba5 and Ba8": "3 Pt at 3.10 to 3.16 Å", "Ba6 and Ba7": "3 Pt at 3.14 to 3.19 Å and 2 Au at 3.34 to 3.36 Å", "Pt1, Pt2, Pt3 and Pt4": "6 Ba at 3.10 to 3.19 Å [octahedron, angles 85 to 96°]", "Au": "5 Ba (1 at 3.31, 2 at 3.34 and 2 at 3.36 Å)"}, "lowest_mixture_of_other_formulas": [{"formula": "Ba2Pt", "space_group": "R-3m", "share_of_atoms": 0.692, "formation_energy_eV_per_atom": -0.723, "structure_is_from": "Alexandria"}, {"formula": "BaAu", "space_group": "Pnma", "share_of_atoms": 0.154, "formation_energy_eV_per_atom": -0.789, "structure_is_from": "the Materials Project"}, {"formula": "BaPt", "space_group": "P6_3/mmc", "share_of_atoms": 0.154, "formation_energy_eV_per_atom": -0.893, "structure_is_from": "the Materials Project"}], "energy_above_that_mixture_meV_per_atom": 73}, "structure": {"cell": {"a": 22.482, "b": 4.625, "c": 15.058, "beta": 131.36}, "sites": [["Ba", "2a", 0, 0, 0], ["Ba", "2a", 0.023, 0, 0.7427], ["Ba", "2a", 0.0719, 0, 0.4775], ["Ba", "2a", 0.3174, 0, 0.6635], ["Ba", "2a", 0.396, 0, 0.1379], ["Ba", "2a", 0.6439, 0, 0.3251], ["Ba", "2a", 0.691, 0, 0.0599], ["Ba", "2a", 0.7253, 0, 0.8128], ["Pt", "2a", 0.0156, 0, 0.2261], ["Pt", "2a", 0.2094, 0, 0.9343], ["Pt", "2a", 0.5038, 0, 0.8607], ["Pt", "2a", 0.6962, 0, 0.5771], ["Au", "2a", 0.1941, 0, 0.2247]], "relaxed_in": "r²SCAN", "before_relaxation": {"source": "a calculated one from the Alexandria database", "space_group": "Cm", "cell": {"a": 22.599, "b": 4.673, "c": 15.289, "beta": 131.72}, "sites": [["Ba", "2a", 0, 0, 0], ["Ba", "2a", 0.0173, 0, 0.7373], ["Ba", "2a", 0.0642, 0, 0.4701], ["Ba", "2a", 0.3135, 0, 0.6654], ["Ba", "2a", 0.3932, 0, 0.1292], ["Ba", "2a", 0.6442, 0, 0.326], ["Ba", "2a", 0.6901, 0, 0.058], ["Ba", "2a", 0.7189, 0, 0.806], ["Pt", "2a", 0.0148, 0, 0.2235], ["Pt", "2a", 0.205, 0, 0.9294], ["Pt", "2a", 0.5015, 0, 0.8592], ["Pt", "2a", 0.69, 0, 0.5725], ["Au", "2a", 0.1979, 0, 0.2285]]}}, "notes_on_the_results": {"notes": ["DFT reaches this structure both by itself and after a learned potential has taken the relaxation's first steps. No distortion of lower symmetry was looked for, except any that an order of spins or orbitals brings, so the crystal may be unstable against one.", "No lower state came from starting with parallel spins."]}, "run_times": {"relaxation_and_ground_state": ["The learned potential PET-MAD, first guess at the structure, which DFT may not use (13 atoms): 12 s on 4 vCPUs (Intel Xeon).", "Our DFT code, r²SCAN single point, 2 runs (13 atoms, 20 k-points, spin-polarised): 89 s to 2.7 min each on 4 vCPUs (Intel Xeon).", "Our DFT code, r²SCAN single point, 3 runs (13 atoms, 81 k-points, light settings): from 28 s to 57 s (spin-polarised) on 16 vCPUs (Intel Xeon), summing to 2.3 min.", "Our DFT code, r²SCAN relaxation, 3 runs (13 atoms): from 14 s (24 k-points, 4 steps) to 51 s (180 k-points, 2 steps) on 16 vCPUs, summing to 91 s.", "Our DFT code, r²SCAN single point with band energies (13 atoms, 81 k-points, bands at 138 k-points): 31 s on 16 vCPUs (AMD EPYC).", "Our DFT code, r²SCAN single point with density of states (13 atoms, 48 k-points, 384-point k-mesh for the density of states): 49 s on 16 vCPUs (Intel Xeon).", "Our DFT code, r²SCAN+SOC single point with density of states (13 atoms, 48 k-points, 384-point k-mesh for the density of states): 3.2 min on 16 vCPUs (Intel Xeon).", "Together these used 2.5 vCPU-hours."]}}